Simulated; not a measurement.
{"what": "The passage of one CO molecule from the gas through monolayer h-BN with a 13-atom hole (the three rings about one B) whose 9 rim atoms each carry one H.", "series": ["Gases through monolayer h-BN with a 13-atom hole (the three rings about one B) whose 9 rim atoms each carry one H (the gas changes)", "CO through openings in monolayer h-BN (the opening changes)"], "method": "Plane-wave PAW DFT in VASP 6.6.1, with Gaussian smearing of 0.01 eV, and a correction of the energy for the cell's dipole. Structures, and every value that names no other method, are from r²SCAN+rVV10 on Γ alone, at its own lattice constant. Structures, paths and vibrations are on quicker settings (450 eV, coarser grids and softer datasets), and the values under energies are single points at 500 eV. At each minimum and top the next lower total moment was tried too. So was the next higher, if the free guest and the empty sheet have that much, if moments were opposed, or if the gap for turning a spin was under 1.2 eV. Where a low-lying state had two or more unpaired electrons on separate atoms, one start with those opposed was tried as well. The values of HSE06+D3(BJ), rev-vdW-DF2, RPBE+D3(0) are single points at those structures, from r²SCAN+rVV10's lowest spin state and any of another total within 0.4 eV, and not their own minima or saddles. D3 is added by the library dftd3, with no three-body term. The periodic cell is neutral, with one guest, and the sheet free-standing, with no substrate or field. Spin is collinear, with no spin–orbit coupling. Energies are static, with no zero-point or thermal terms, except where they say so.", "search": "The learned potential PET-MAD-S 1.6 proposed the structures. It relaxed the gas from 36 random places and turns within the sheet, each at a fixed height and within 4.0 Å of the defect's middle, and from ten above it. From 2 of the lowest of those in which the gas and the sheet stayed whole, it pulled the gas out to both sides, which gave 2 whole ways through. r²SCAN+rVV10 followed the lowest 2 unlike ones from end to end, by our own optimiser: each image was relaxed across the path, with a spring to its proposed place, and the saddles of any highest humps were then converged with no spring. A saddle's order was tested only in the gas's own vibrations. Minima were relaxed in r²SCAN+rVV10 with every atom free and the cell fixed. No way was tried on which the gas comes out in pieces or changes atoms with the sheet, and reactions weren't searched for, so a lower route or minimum may exist.", "lab_check": "This kind missed four of its five marks against measurements, in r²SCAN+rVV10, one of them only for want of two rates. The barriers out of bilayer silica's cage for Ar, Kr and Xe are 1% under, 11% over and 22% over those that we infer from release temperatures on Ru (Zhong et al., Adv. Funct. Mater. 29, 1806583), so their rise from Ar to Xe is 57% too steep. Ten wells on graphene are 19% deeper in all than values scaled from graphite's, and neon's twice as deep. Three wells' heights are within 4%. Of twelve measured limits on rates through perfect sheets, ten are met, and for two we have no rate. We found no measured barrier for a known vacancy, boundary or hole, so those are unchecked.", "known_errors": "The search can miss a lower path or minimum. Eight random cases were searched again, harder and from another seed: seven gave the same within 2 meV, and one a top 16% higher. In cells 1.8 times as large, three cases on graphene and h-BN had tops and wells within 7%. The other functionals are at the main one's lattice constant, so part of their spread is strain. In graphene and h-BN, RPBE gains about 0.8 eV for each Å by which the sheet's bonds lengthen in all, which can be most of a low barrier, and rev-vdW-DF2 a third of that. On the chalcogenides that turns the relaxations' noise into up to 0.01 eV, or all of helium's well. ", "definitions": "Energies count from the free, relaxed gas and the empty sheet, unless they say otherwise. The path runs from above the sheet to below it. A height is that of the gas's centre of mass over the sheet's middle plane, as that lies about the opening. A well is a minimum in which the gas is whole, and none of its atoms lies within 1.2 times their covalent radii's sum of one of the sheet's. A minimum that fails that test counts as bonded, but for a noble gas's. The energy that is simply called the well's is that of the lowest before the path's first hump, or where the faces are alike, of any deeper one after its last, whose mirror image would come first. One within the opening is any between the first and last humps, and can lie outside the sheet. The contacts are the shortest, and the tightest for the atoms' covalent radii, and needn't be whole shells. An element's widening is the mean move, away from the gas and within the sheet's plane, of its atom that is nearest to the gas and any up to 0.3 Å further. A tilt is the angle of the line from its O to its C from the upward normal.", "empty_sheet": {"cell": "B41N42H9", "lattice_constant_A": 2.498, "faces_are_alike": true, "widest_straight_channel_radius_to_the_nuclei_A": 2.93, "buckling_A": 0.76, "cell_moment_muB": 0, "gap_between_the_cells_levels_at_Γ_eV": {"r²SCAN+rVV10": 5.05, "HSE06+D3(BJ)": 5.57}, "about": "This is the lowest form that was found from starts near the plain cut. One whose atoms have hopped to other sites could be lower.", "largest_move_as_the_opening_relaxed_A": 0.74}, "free_gas": {"bonds_A": ["O–C 1.135"], "moment_muB": 0}, "outcome": "In r²SCAN+rVV10 the path's images show no hump of over 0.02 eV, so no saddle was climbed. At the sheet's middle they still lie 0.01 eV over the relaxed well, on the quicker settings, so a gas that has settled there may meet a barrier of about that size.", "energies": {"well_over_the_free_gas_eV": {"r²SCAN+rVV10": -0.15, "HSE06+D3(BJ)": -0.15, "rev-vdW-DF2": -0.142, "RPBE+D3(0)": -0.201}}, "agreement": {"well_over_the_free_gas": "The 4 functionals span 0.059 eV (39% of r²SCAN+rVV10's value), and agree on the sign."}, "well": {"height_A": 0.9, "from_the_axis_A": 0.26, "tilt_degrees": 81, "own_bonds_A": ["O–C 1.135"], "closest_contacts_A": ["C to H 2.63", "C to H 2.65", "O to H 2.64", "O to H 2.66", "O to H 2.84"], "bader_charge_e": 0.0, "largest_move_of_a_sheet_atom_A": 0.36, "cell_moment_muB": 0, "gap_between_the_cells_levels_at_Γ_eV": {"r²SCAN+rVV10": 3.26, "HSE06+D3(BJ)": 4.38}}, "path": {"about": "In r²SCAN+rVV10 on the quicker settings, with the smearing's entropy. Here energies count from the first image, in which the gas is already near the sheet, at about -0.03 eV from the free gas. The images include the saddles that were climbed. The others are only roughly relaxed, on springs, and can lie a few per cent over those. Of two humps that mirror each other only one was climbed.", "images_height_A": [3.83, 3.32, 2.8, 2.28, 1.93, 1.58, 1.16, 0.73, 0.22, -0.29, -0.8, -1.11, -1.38, -1.66, -1.94, -2.23, -2.78, -3.3, -3.83], "images_eV": [0.0, -0.02, -0.05, -0.07, -0.08, -0.1, -0.12, -0.12, -0.12, -0.11, -0.1, -0.09, -0.1, -0.09, -0.09, -0.08, -0.06, -0.03, 0.0], "images_tilt_degrees": [95, 98, 102, 98, 95, 88, 82, 77, 72, 71, 85, 103, 116, 111, 106, 98, 93, 92, 91]}, "structures": {"about": "Cartesian positions in Å, from r²SCAN+rVV10, of the guest and then of 30 of the sheet's atoms about its way.", "cell": [[14.99, 8.654, 0.0], [-14.99, 8.654, 0.0], [0.0, 0.0, 14.0]], "empty": ["B 3.76 -2.17 0.02", "N 3.79 -0.75 -0.03", "B 5.00 0.00 -0.08", "B -3.77 2.18 -0.01", "N -3.75 3.60 -0.10", "B -2.50 4.33 -0.18", "N -1.25 3.66 -0.31", "B 0.00 4.35 -0.30", "N 1.25 3.67 -0.37", "B 3.78 2.18 -0.23", "N 5.00 1.45 -0.14", "B 2.50 4.34 -0.27", "N 3.76 3.61 -0.23", "B 0.00 -4.37 0.26", "N 1.24 -5.05 0.17", "B 2.50 -4.33 0.11", "N 2.54 -2.91 0.09", "B -3.77 -2.17 0.31", "N -2.55 -2.91 0.39", "B -5.00 0.00 0.18", "N -3.80 -0.75 0.32", "H -1.68 -2.41 0.45", "H -2.93 -0.25 0.37", "H -2.74 1.58 -0.01", "H -1.25 2.66 -0.36", "H 1.25 2.66 -0.43", "H 2.75 1.58 -0.31", "H 2.92 -0.24 -0.04", "H 1.67 -2.40 0.10", "H 0.00 -3.17 0.36"], "well": ["O 0.64 0.36 0.82", "C -0.32 -0.21 1.00", "B 3.76 -2.17 -0.24", "N 3.80 -0.75 -0.34", "B 5.01 0.00 -0.30", "B -3.78 2.18 0.20", "N -3.75 3.60 0.07", "B -2.49 4.33 -0.02", "N -1.25 3.65 -0.14", "B 0.00 4.34 -0.18", "N 1.25 3.66 -0.28", "B 3.79 2.19 -0.41", "N 5.01 1.45 -0.32", "B 2.50 4.33 -0.26", "N 3.76 3.61 -0.30", "B 0.00 -4.36 0.16", "N 1.24 -5.05 0.04", "B 2.50 -4.32 -0.06", "N 2.54 -2.91 -0.20", "B -3.78 -2.18 0.43", "N -2.56 -2.92 0.49", "B -5.00 -0.01 0.33", "N -3.81 -0.76 0.50", "H -1.70 -2.41 0.59", "H -2.94 -0.26 0.60", "H -2.74 1.58 0.27", "H -1.25 2.65 -0.17", "H 1.25 2.66 -0.33", "H 2.77 1.60 -0.60", "H 2.93 -0.24 -0.40", "H 1.67 -2.41 -0.25", "H 0.00 -3.16 0.21"]}, "run_times": ["r²SCAN+rVV10 relaxations of the perfect sheet's unit in VASP, at eight lattice constants (2 atoms): 412 s on 8 vCPUs (AMD EPYC).", "starting structures, relaxed by the learned potential PET-MAD-S 1.6, 2 runs (92 atoms): 110 to 411 s each on 4 vCPUs (AMD EPYC).", "r²SCAN+rVV10 relaxation in VASP, with any trials of other spin states, 8 runs (92 to 94 atoms): 652 to 10,265 s each on 16 vCPUs (AMD EPYC, Intel Xeon).", "r²SCAN+rVV10 relaxation in VASP, with any trials of other spin states (2 atoms): 258 s on 8 vCPUs (AMD EPYC).", "a search for resting places and paths, by the learned potential PET-MAD-S 1.6 (94 atoms): 1,396 s on 8 vCPUs (Intel Xeon).", "r²SCAN+rVV10 relaxation of one image across its path, in VASP, 37 runs (94 atoms): 287 to 630 s each on 16 vCPUs (AMD EPYC, Intel Xeon).", "single points in VASP, with any trials of other spin states, by r²SCAN+rVV10, rev-vdW-DF2, RPBE+D3(0), 2 runs (92 to 94 atoms): 679 to 786 s each on 16 vCPUs (AMD EPYC, Intel Xeon).", "single points in VASP, with any trials of other spin states, by r²SCAN+rVV10, HSE06+D3(BJ), 2 runs (92 to 94 atoms): 498 to 539 s each on 32 vCPUs (AMD EPYC).", "the guest's vibrations by finite differences, in r²SCAN+rVV10, in VASP (2 atoms): 657 s on 8 vCPUs (AMD EPYC).", "single points in VASP, with any trials of other spin states, by r²SCAN+rVV10, rev-vdW-DF2, RPBE+D3(0) (2 atoms): 383 s on 8 vCPUs (AMD EPYC).", "single points in VASP, with any trials of other spin states, by r²SCAN+rVV10, HSE06+D3(BJ) (2 atoms): 307 s on 8 vCPUs (AMD EPYC).", "single points in VASP, with any trials of other spin states, by r²SCAN+rVV10 (2 atoms): 113 s on 8 vCPUs (AMD EPYC)."]}